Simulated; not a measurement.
{"formula": "Ti2FeGa", "space_group": "P4/mmm", "property": "magnetocrystalline anisotropy and orbital moments", "method": {"name": "r²SCAN with spin–orbit coupling, in the projected form, by second variation, summed by tetrahedra", "program": "dft", "known_error": "On 20 ferromagnetic metals in our tests, given their measured structures and orders, it had the measured easy direction for 16 and the anisotropy constant within a factor of two for 10, but another order can reverse its sign. r²SCAN has no unique form for spins that can tilt. On 60 random magnets with small cells, in the DFT code but with smearing, older PAW data and coarser k-meshes, the spin–orbit part in its multicollinear form, which we trust less, differed from the projected form's by a median of 21%, and had the other sign for 6. In the projected form, second variation came within 10% of self-consistent runs for 56 of the 58 of those that had both."}, "notes": ["The anisotropy is for 0 K, and includes the dipolar energy. We haven't tested the orbital moments against measurements.", "The remaining notes are on the crystal's structure and ground state.", "r²SCAN puts the magnetic metals Cr, Fe and Co too low in energy beside many of their compounds, so one that has been made can seem unstable, most of all where that element is among its competing phases.", "r²SCAN can give a metal moments that are too large, or that the real one lacks, and can choose the wrong order."], "caution": "Some of these results are doubtful; see the notes after them.", "structure": {"cell": {"a": 3.1, "c": 6.088}, "sites": [["Ti", "2g", 0, 0, 0.2306], ["Fe", "1c", 0.5, 0.5, 0], ["Ga", "1d", 0.5, 0.5, 0.5]], "relaxed_in": "r²SCAN", "starting_structure": "a calculated one from the Alexandria database"}, "values": {"anisotropy_constant_MJ_per_m3": -0.017, "anisotropy_energy_meV_per_magnetic_atom": -0.006, "easy_plane_at_right_angles_to": "c", "direction_is_clear_of_the_k_point_error": true, "orbital_moments_μB": {"spins along c": {"Ti": -0.014, "Fe": 0.029}, "spins along a": {"Ti": -0.011, "Fe": 0.032}}}, "ground_state": {"method": "r²SCAN", "program": "dft", "energy_above_hull_meV_per_atom": 31, "magnetic_order": "antiferromagnetic"}, "notes_on_the_results": {"notes": ["In the calculated order, spins are parallel out to 4.38 Å, and opposed in all of the Fe–Fe pairs at 6.09 Å and in none at 6.20 Å. The real crystal's pattern can be another.", "Spin–orbit coupling is added to the collinear state by second variation. In r²SCAN the spin moments within atomic spheres are Ti ±0.53, Fe ±1.98 μB. The magnetic atoms are taken to be those of Fe.", "The spins lie in the plane at right angles to c. Along c they cost 0.0060 meV per magnetic atom more, so K = −0.0165 MJ/m³, to within about 0.0057 from the k-points and how they are summed.", "In meV per magnetic atom, the energy along a less that along c is made of +0.0067 from spin–orbit coupling in second variation with smearing, −0.0015 from removing the smearing and −0.0112 from the dipolar fields between the atoms (without a sample's shape). Half the change in each element's spin–orbit energy is Ti +0.0178, Fe −0.0078, Ga −0.0041. That splits what two elements cause together equally between them, and would add up to the first part if second order were exact.", "Orbital moments are means over a site's atoms, projected on orthogonalised (Löwdin) atomic orbitals, in second variation, and positive where parallel to the atom's spin.", "The elements' parts nearly cancel, so second variation may be far off a self-consistent result.", "The dipolar part is summed over the spin density of the run without spin–orbit coupling. It leaves out each atom's field on itself, taking an atom to be all the points that lie nearest to it. With touching spheres as the atoms, it would be −0.0101 meV per magnetic atom, in place of −0.0112.", "In its projected form, r²SCAN sees the spin density only along the direction that is being tested, so a tilt of the spins away from that direction has no exchange field.", "The finest k-mesh has 3,456 points. The directions' energies are summed on it by tetrahedra, which have no smearing but converge more slowly with the k-mesh. The density, the spin and orbital moments and the elements' shares have a Gaussian smearing of 0.1 eV. The PAW data and the cutoff, of 561 eV, are the defaults of the DFT code."]}, "run_times": {"this_property": ["r²SCAN single point (8 atoms, 432 k-points, spin-polarised): 22 s on 4 vCPUs (Intel Xeon).", "NumPy and SciPy, dipolar sum over the spin density: 3 s on 4 vCPUs (Intel Xeon).", "r²SCAN single point with force-theorem magnetic anisotropy, continued from the converged state (8 atoms, 432 k-points, 3,456-point k-mesh for the non-self-consistent bands, spin-polarised): 5.4 min on 4 vCPUs (Intel Xeon).", "Together these used 23 vCPU-minutes."]}}